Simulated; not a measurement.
{"formula": "BaV2O5(SeO3)", "space_group": "Pnma", "property": "band gap under pressure", "method": {"name": "r²SCAN, from cells of slightly less and more volume with the shape and atoms relaxed, at 0 K", "program": "dft", "known_error": "In our tests of r²SCAN on nine mostly stiff crystals without moments, the gap's dE/d ln V was on average 1.0 eV from the measured one and its dE/dP 7 meV per GPa, though a soft crystal's error per GPa can be many times that."}, "notes": ["The remaining notes are on the crystal's structure and ground state.", "In our tests on thirteen oxides of pentavalent V, the gap in r²SCAN was from 13% narrower than the measured one to 30% wider, and more often wider."], "caution": "Some of these results are doubtful; see the notes after them.", "structure": {"cell": {"a": 14.051, "b": 5.366, "c": 9.02}, "sites": [["Ba", "4c", 0.0784, 0.25, 0.199], ["V", "4c", 0.2868, 0.25, 0.4404], ["V", "4c", 0.3391, 0.25, 0.0313], ["Se", "4c", 0.1021, 0.25, 0.7798], ["O", "4c", 0.2754, 0.25, 0.1878], ["O", "4c", 0.3043, 0.25, 0.614], ["O", "4c", 0.451, 0.25, 0.079], ["O", "4c", 0.4851, 0.25, 0.7373], ["O", "8d", 0.112, 0.0041, 0.9061], ["O", "8d", 0.1932, 0.0133, 0.4226]], "relaxed_in": "r²SCAN", "starting_structure": "a measured one from the Crystallography Open Database"}, "values": {"gap_slope_with_pressure_meV_per_GPa": 2.9, "gap_slope_with_log_volume_eV": -0.13, "least_direct_gap_slope_with_log_volume_eV": -0.62, "hydrostatic_bulk_modulus_GPa": 44.2}, "ground_state": {"method": "r²SCAN", "program": "dft", "energy_above_hull_meV_per_atom": 0, "band_gap_eV": 2.13, "magnetic_order": "none"}, "notes_on_the_results": {"notes": ["With 2% less and more volume (steps of 0.02 in ln V), and the shape and atoms relaxed, the pressure changes by +0.93 and −0.84 GPa, which is a bulk modulus of 44.2 GPa. Each 1% of volume changes a by 0.51%, b by 0.07% and c by 0.42%.", "The r²SCAN gap changes by +3 meV when squeezed and by −2 meV when stretched, so dE/d ln V is −0.13 eV and dE/dP is 2.9 meV per GPa.", "The least direct gap changes by +12 meV when squeezed and by −13 meV when stretched, so its dE/d ln V is −0.62 eV and its dE/dP is 14.0 meV per GPa.", "Its elastic constants didn't settle whether the structure is mechanically stable, and these results are for it with its symmetry kept.", "A slope of under 1 eV in the volume is within the method's error, so even its sign is unsure."]}, "run_times": {"this_property": ["r²SCAN relaxation in a fixed cell, 6 runs (48 atoms, 60 k-points): from 35 s (5 steps) to 1.7 min (8 steps) on 16 vCPUs (AMD EPYC), summing to 6.0 min.", "r²SCAN single point with band energies, 3 runs (48 atoms, 16 k-points): from 14 s (bands at 25 k-points) to 37 s (bands at 43 k-points) on 16 vCPUs, summing to 77 s.", "Together these used 1.9 vCPU-hours."]}}